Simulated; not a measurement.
{"formula": "Fr2TlLaCl6", "space_group": "Fm-3m", "property": "spin–orbit splittings at the band edges", "method": {"name": "r²SCAN with spin–orbit coupling", "program": "dft", "known_error": "In our tests on 11 semiconductors with no atom heavier than tellurium, r²SCAN's split-off energies were typically 5% under the measured ones (in Carrier and Wei, arXiv:cond-mat/0403409), while its gaps are usually too narrow, and its spin splittings have had only one test against measurement (Sakano et al., arXiv:1205.3005)."}, "notes": ["The bands, and so the gap, were made self-consistent with spin–orbit coupling, with no atom moved.", "The crystal has an inversion, which with time reversal keeps every level twofold, so no band's spins are split.", "The remaining notes are on the crystal's structure and ground state.", "Nearly all the compounds of Fr from which the hull is built are copies of like elements' compounds, so a missing competing phase is likelier than usual.", "Without spin–orbit coupling, the gap in r²SCAN+rVV10 of a halide of Tl or Pb is typically about 10% too narrow.", "With spin–orbit coupling a gap in r²SCAN+rVV10 is usually too narrow, so it needn't be nearer the real one than the gap without."], "structure": {"cell": {"a": 11.544}, "sites": [["Fr", "8c", 0.25, 0.25, 0.25], ["Tl", "4a", 0, 0, 0], ["La", "4b", 0.5, 0.5, 0.5], ["Cl", "24e", 0.2613, 0, 0]], "relaxed_in": "r²SCAN+rVV10", "starting_structure": "a guess, made by putting other elements into a known structure and scaling its cell"}, "values": {"r²SCAN_gap_without_the_coupling_eV": 4.13, "r²SCAN_gap_with_the_coupling_eV": 4.01, "valence_top_at": "L", "conduction_bottom_at": "X", "valence_spin_splitting_meV": 0, "valence_spin_splitting_coefficient_α_eV_Å": 0, "conduction_spin_splitting_meV": 0, "conduction_spin_splitting_coefficient_α_eV_Å": 0}, "ground_state": {"method": "r²SCAN+rVV10", "program": "dft", "energy_above_hull_meV_per_atom": 58, "magnetic_order": "none"}, "notes_on_the_results": {"notes": ["Without the coupling, neither edge is a threefold level that lies clear of the other bands, so no split-off energy is given."]}, "run_times": {"this_property": ["r²SCAN single point, 2 runs (10 atoms): 6 s (3×3×3 k-mesh) and 13 s (5×5×5 k-mesh) on 4 vCPUs.", "r²SCAN single point with band energies, 2 runs (10 atoms, 3×3×3 k-mesh): 19 s (bands at 22 k-points) and 21 s (bands at 13 k-points) on 4 vCPUs (Intel Xeon).", "r²SCAN+SOC single point with band energies (10 atoms, 3×3×3 k-mesh, with a search for the band edges over many further k-points): 86 s on 16 vCPUs (Intel Xeon).", "Together these used 27 vCPU-minutes."]}}